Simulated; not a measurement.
{"formula": "Y5SnSe5", "space_group": "C2/m", "property": "Bader charges", "method": {"name": "r²SCAN+rVV10, with Bader's analysis of the density", "program": "our DFT code", "known_error": "In our tests on over 100 crystals, our DFT code's and VASP's mean charges of an element differed by 0.01 e in the median, and by about 0.3 e at most, in perchlorates, where our DFT code's match a calculation with all the electrons."}, "notes": ["Sites are numbered by element in the order of the structure's list, and are given only where an element's atoms differ by 0.05 e or more.", "A Bader charge is not an oxidation state: in a salt it's usually smaller, and in an alloy it also counts how the atoms share the space.", "Our own script averages the atoms' charges, and gives any maximum of the density on a bond between two like atoms of a non-metal or metalloid to those atoms.", "Electrons between the atoms, as in an electride, count as an atom's unless the density has a maximum there.", "The values leave out spin–orbit coupling."], "structure": {"cell": {"a": 13.015, "b": 5.829, "c": 8.25, "beta": 108.36}, "sites": [["Y", "2a", 0, 0, 0], ["Y", "4i", 0.3329, 0, 0.6595], ["Y", "4i", 0.3358, 0, 0.1769], ["Sn", "2b", 0, 0.5, 0], ["Se", "2d", 0, 0.5, 0.5], ["Se", "4i", 0.1671, 0, 0.3349], ["Se", "4i", 0.1709, 0, 0.8378]], "relaxed_in": "r²SCAN+rVV10", "starting_structure": "a calculated one from the Alexandria database"}, "values": {"mean_charges_e": {"Y": 1.81, "Sn": -1.97, "Se": -1.42}, "charges_of_unlike_sites_e": {"Y1": 1.74, "Y2": 1.82, "Y3": 1.84, "Se1": -1.36, "Se2": -1.44, "Se3": -1.43}, "mean_basin_volumes_Å3": {"Y": 15.9, "Sn": 39.0, "Se": 35.6}}, "ground_state": {"method": "r²SCAN+rVV10", "program": "our DFT code", "energy_above_hull_meV_per_atom": 11, "magnetic_order": "none"}, "run_times": {"this_property": ["Our DFT code, r²SCAN+rVV10 single point with Bader charges (11 atoms, 288 k-points): 20 s on 16 vCPUs (AMD EPYC)."]}}